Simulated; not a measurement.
{"formula": "KU3O9", "space_group": "Cmmm", "property": "electric field gradients and quadrupole couplings", "method": {"name": "r²SCAN+U (U = 1 eV on uranium)", "program": "dft", "known_error": "In our tests on 74 crystals, none a known magnet or with a U, 83 quadrupole couplings lay typically 10% from the measured ones, but small ones can be far off, and in four salts with nearly degenerate d orbitals Fe's Mössbauer splittings were mostly 1.6 to 3 times too large."}, "notes": ["The gradients are for atoms at rest. Vzz is the tensor's principal value of largest size. A coupling is the size of eQVzz/h, for the isotope's tabulated quadrupole moment Q (Stone, IAEA, INDC(NDS)-0833, 2021). A site's number counts its element's sites in the structure's order.", "Spin–orbit coupling is left out, which can move the gradients at and beside U. In our tests it moved some heavy elements' by next to nothing, and Bi's in Bi₂Se₃ by over half.", "The gradients are those of the magnetic state, whose order, uneven filling of the orbitals or slight distortion can give a site a gradient or an asymmetry that the structure's symmetry forbids. Where it makes a site's atoms differ, the largest is given. An NQR line leaves out the hyperfine field of that order, which would split it.", "The remaining notes are on the crystal's structure and ground state.", "The ground state's moments on uranium are the spins alone, without the orbital moments that spin–orbit coupling brings. The real moments on uranium, and their order, may be quite different, or they may vanish.", "In our tests on UO₂, CeO₂ and CeF₃, the gap in r²SCAN+U was about 1 to 3 eV too narrow (against the measured gaps in Chen and Kaltsoyannis, J. Phys. Chem. C 126, 11426, 2022; Lukens et al., Chemical Science, 2023; and Itoh et al., Journal of Luminescence, 2009).", "With spin–orbit coupling a gap in r²SCAN+U is usually too narrow, so it needn't be nearer the real one than the gap without.", "r²SCAN+U can choose the wrong magnetic order, or give one to a crystal that really has none.", "With a U, an order of the f orbitals can distort a crystal far more than it really does."], "caution": "The crystal's structure or ground state is in some doubt; see the notes after the results.", "structure": {"cell": {"a": 8.128, "b": 13.878, "c": 4.17}, "sites": [["K", "2a", 0, 0, 0], ["U", "2b", 0.5, 0, 0], ["U", "4e", 0.25, 0.25, 0], ["O", "2c", 0.5, 0, 0.5], ["O", "4f", 0.25, 0.25, 0.5], ["O", "4i", 0, 0.2097, 0], ["O", "8p", 0.1974, 0.3933, 0]], "relaxed_in": "r²SCAN+U (U = 1 eV on uranium)", "starting_structure": "a calculated one, made by putting other elements into a structure from the Materials Project or the Crystallography Open Database and relaxing it with the learned potential PET-OMat"}, "values": {"sites": {"K": {"Vzz_1e21_V_per_m2": 4.75, "asymmetry": 0.05, "Vzz_axis": "along c", "isotope": "39K", "quadrupole_coupling_size_MHz": 6.93, "highest_NQR_line_MHz": 3.46}, "U1": {"Vzz_1e21_V_per_m2": null}, "U2": {"Vzz_1e21_V_per_m2": null}, "O1": {"Vzz_1e21_V_per_m2": 2.86, "asymmetry": 0.07, "isotope": "17O", "quadrupole_coupling_size_MHz": 1.77, "highest_NQR_line_MHz": 0.531}, "O2": {"Vzz_1e21_V_per_m2": 3.84, "asymmetry": 0.3, "isotope": "17O", "quadrupole_coupling_size_MHz": 2.38, "highest_NQR_line_MHz": 0.702}, "O3": {"Vzz_1e21_V_per_m2": 2.9, "asymmetry": 0.26, "isotope": "17O", "quadrupole_coupling_size_MHz": 1.8, "highest_NQR_line_MHz": 0.532}, "O4": {"Vzz_1e21_V_per_m2": 2.69, "asymmetry": 0.72, "isotope": "17O", "quadrupole_coupling_size_MHz": 1.66, "highest_NQR_line_MHz": 0.461}}}, "ground_state": {"method": "r²SCAN+U", "program": "dft", "energy_above_hull_meV_per_atom": 32, "magnetic_order": "antiferromagnetic"}, "notes_on_the_results": {"notes": ["In 10²¹ V/m², Vzz comes out as +18.8 (asymmetry 0.22) at U1 and +13.6 (asymmetry 0.43) at U2. That isn't given as a value, since the f shell may be partly filled, and this calculation can't be relied on for which of its orbitals are filled.", "The remaining notes are on the crystal's structure and ground state.", "The crystal's relaxation began in space group P6mm with 13 atoms in the primitive cell, and didn't keep that symmetry.", "The electrons with a U may settle in several states, and this is the lowest that a search found in this cell."]}, "run_times": {"this_property": ["r²SCAN+U single point with electric field gradients (26 atoms, 90 k-points, spin-polarised): 1.7 min on 16 vCPUs (Intel Xeon)."]}}